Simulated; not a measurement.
{"formula": "Mg2Pt4Zn3", "space_group": "C2/m", "property": "relaxed structure and formation energy", "method": {"name": "r²SCAN", "program": "our DFT code", "known_error": "On alloys and other crystals with few anions or none in our tests, it missed measured formation enthalpies by 0.05 eV per atom and volumes by 1.5% on average. Its competing phases and elements may have used any of our builds. Put on one zero, their energies agreed within 0.13 meV per atom in nine of ten, but about one magnetic run in fifty ended in another state."}, "notes": ["A learned potential took the relaxation's first steps, and DFT finished it. No distortion of lower symmetry was looked for, except any that an order of spins or orbitals brings, so the crystal may be unstable against one.", "The values with spin–orbit coupling rest on a further run, with no atom moved. All the others leave it out. In our tests on six compounds, our DFT code and VASP differed by 0.01 eV per atom on average in the coupling's effect on the formation energy.", "The hull is built from a list of measured and predicted phases of these elements, in the same method. Most of those were relaxed by a learned potential and then loosely by DFT, which in a few left the potential's cell as it was.", "In our tests the cohesive energies of 22 transition metals missed by 0.4 eV per atom on average, and a compound carries its elements' errors in proportion.", "The states at the Fermi level are averaged over about 0.1 eV.", "A label such as Pt1 counts that element's sites, in the structure's order.", "The formation energy is relative to hcp Mg, fcc Pt and hcp Zn.", "Our list of phases has no other structure of this formula, so none was compared."], "structure": {"cell": {"a": 8.278, "b": 4.032, "c": 8.209, "beta": 103.72}, "sites": [["Mg", "4i", 0.3254, 0, 0.7815], ["Pt", "4i", 0.0182, 0, 0.3339], ["Pt", "4i", 0.3357, 0, 0.1119], ["Zn", "2a", 0, 0, 0], ["Zn", "4i", 0.3454, 0, 0.4435]], "relaxed_in": "r²SCAN", "before_relaxation": {"source": "a calculated one from the Alexandria database", "space_group": "C2/m", "cell": {"a": 8.404, "b": 4.065, "c": 8.284, "beta": 104.17}, "sites": [["Mg", "4i", 0.3259, 0, 0.7815], ["Pt", "4i", 0.0172, 0, 0.3339], ["Pt", "4i", 0.3355, 0, 0.1122], ["Zn", "2a", 0, 0, 0], ["Zn", "4i", 0.3443, 0, 0.4438]]}}, "values": {"formation_energy_eV_per_atom": -0.67, "energy_above_hull_meV_per_atom": 51, "cohesive_energy_eV_per_atom": 4.07, "band_gap_eV": 0.0, "states_at_fermi_level_per_eV_per_atom": 0.27, "unenhanced_sommerfeld_coefficient_mJ_per_K2_per_mol_of_atoms": 0.63, "density_g_per_cm3": 12.79, "volume_Å3_per_atom": 14.79, "magnetic_order": "none", "formation_energy_with_spin_orbit_eV_per_atom": -0.639, "band_gap_with_spin_orbit_eV": 0.0, "states_at_fermi_level_with_spin_orbit_per_eV_per_atom": 0.29, "dimensions_of_bonding": 3, "is_polar": false, "nearest_neighbours_Å": {"Zn–Zn": 2.51, "Pt–Zn": 2.64, "Mg–Pt": 2.68}, "neighbours": {"Mg": "7 Pt at 2.68 to 2.78 Å and 5 Zn (1 at 2.82, 2 at 2.85 and 2 at 2.87 Å) [cuboctahedron]", "Pt1": "6 Zn at 2.64 to 2.77 Å, 3 Mg (2 at 2.69 and 1 at 2.78 Å) and 3 Pt (1 at 2.81 and 2 at 2.89 Å) [cuboctahedron]", "Pt2": "4 Mg (2 at 2.68, 1 at 2.69 and 1 at 2.73 Å), 4 Zn (1 at 2.70 and 3 at 2.71 Å) and 4 Pt (2 at 2.87 and 2 at 2.89 Å) [cuboctahedron]", "Zn1": "8 Pt at 2.71 Å and 4 Mg at 2.85 Å [cuboctahedron]", "Zn2": "3 Zn (1 at 2.51 and 2 at 2.85 Å), 6 Pt at 2.64 to 2.77 Å and 3 Mg (1 at 2.82 and 2 at 2.87 Å) [cuboctahedron]"}, "lowest_mixture_of_other_formulas": [{"formula": "Mg3Pt4Zn", "space_group": "I4/mmm", "share_of_atoms": 0.593, "formation_energy_eV_per_atom": -0.847, "structure_is_from": "Alexandria"}, {"formula": "Pt7Zn12", "space_group": "Pbam", "share_of_atoms": 0.352, "formation_energy_eV_per_atom": -0.542, "structure_is_from": "the Materials Project"}, {"formula": "PtZn2", "space_group": "Cmcm", "share_of_atoms": 0.056, "formation_energy_eV_per_atom": -0.512, "structure_is_from": "Alexandria"}], "energy_above_that_mixture_meV_per_atom": 51}, "notes_on_the_results": {"notes": ["No lower state came from starting with parallel spins."]}, "run_times": {"relaxation_and_ground_state": ["The learned potential PET-MAD, first guess at the structure, which DFT may not use (9 atoms): 13 s on 4 vCPUs (Intel Xeon).", "Our DFT code, r²SCAN single point, 2 runs (9 atoms): 21 s (288 k-points, light settings) and 22 s (72 k-points, spin-polarised) on 4 vCPUs (Intel Xeon).", "Our DFT code, r²SCAN single point, 3 runs (9 atoms): from 11 s (288 k-points, spin-polarised, light settings) to 17 s (720 k-points) on 16 vCPUs (Intel Xeon), summing to 40 s.", "Our DFT code, r²SCAN relaxation (9 atoms, 300 k-points, 5 steps): 22 s on 16 vCPUs (Intel Xeon).", "Our DFT code, r²SCAN single point with band energies (9 atoms, 320 k-points, bands at 418 k-points): 25 s on 16 vCPUs (Intel Xeon).", "Our DFT code, r²SCAN single point with density of states (9 atoms, 147 k-points, 1,176-point k-mesh for the density of states): 12 s on 16 vCPUs (Intel Xeon).", "Our DFT code, r²SCAN+SOC single point with density of states (9 atoms, 147 k-points, 1,176-point k-mesh for the density of states): 43 s on 16 vCPUs (Intel Xeon).", "Together these used 42 vCPU-minutes."]}}